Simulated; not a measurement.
{"formula": "TiSnS3", "space_group": "Pnma", "property": "surface energy and band edges", "of": {"face": "(0 0 1)", "termination": "S, with Sn at 0.58 Å beneath it as cut"}, "method": {"name": "r²SCAN+rVV10 on a slab, with HSE06 for the band edges that are marked so", "program": "dft", "known_error": "In our tests on ten faces, ionisation energies were on average 0.4 eV off in HSE06 and 0.8 in r²SCAN, and up to 1.1 and 1.7 too low (MgO), and seven faces' affinities 0.3 and 0.4 eV off on average, and up to 0.9 and 1.2; the surface energy is untested."}, "notes": ["Layers, chains or molecules can stay where the learned potential left them, with forces under the limit, so the outer atoms' moves are unsure.", "The cut breaks only long contacts, 6.3 Sn–S (3.01 Å) per nm², for the two new faces together.", "The slab is bare and stoichiometric. A learned potential (PET-OMat) chose its cut and starting positions, from which r²SCAN+rVV10 relaxed it, with its middle held. A reconstruction may have been missed.", "The values leave out spin–orbit coupling."], "caution": "Some of these results are doubtful; see the notes after them.", "values": {"surface_energy_J_per_m2": 0.27, "ionisation_energy_eV": 5.31, "electron_affinity_eV": 4.93, "ionisation_energy_hse06_eV": 5.43, "electron_affinity_hse06_eV": 4.61, "gap_at_face_eV": 0.38, "tensile_surface_stress_averaged_over_directions_N_per_m": 0.2, "outer_atoms_move_out_from_slab_middle_A": {"S": 0.03}}, "structure": {"cell": {"a": 8.971, "b": 3.563, "c": 13.435}, "sites": [["Ti", "4c", 0.1566, 0.25, 0.0477], ["Sn", "4c", 0.0454, 0.25, 0.6714], ["S", "4c", 0.0139, 0.25, 0.8946], ["S", "4c", 0.1795, 0.25, 0.4915], ["S", "4c", 0.2581, 0.25, 0.2146]], "relaxed_in": "r²SCAN+rVV10", "starting_structure": "a calculated one from the Alexandria database", "slab": {"atoms": 40, "thickness_A": 26.9, "surface_cell": {"a": 3.56, "b": 8.97, "gamma": 90.0}}}, "ground_state": {"method": "r²SCAN+rVV10", "program": "dft", "energy_above_hull_meV_per_atom": 0, "magnetic_order": "none"}, "notes_on_the_results": {"notes": ["Those differ slightly, which adds to the error of any difference between the runs, and can by itself fail a check.", "The remaining notes are on the crystal's structure and ground state.", "In r²SCAN+rVV10, a gap as narrow as this crystal's is often half the real one, or less."]}, "run_times": {"this_property": ["The learned potential PET-OMat, first guess at the structure, which DFT may not use (20 atoms): 12 s on 4 vCPUs (AMD EPYC).", "The learned potential PET-OMat, screening and relaxations of candidate slabs, 3 runs (at most 128 atoms): from 73 s (1 face) to 7.3 min (14 faces) on 16 vCPUs (AMD EPYC), summing to 9.9 min.", "r²SCAN+rVV10 relaxation in a fixed cell, 6 runs (cell with vacuum): from 17 s (20 atoms, 21 k-points, 7 steps) to 65 s (60 atoms, 14 k-points, 6 steps) on 16 vCPUs (AMD EPYC), summing to 4.1 min.", "r²SCAN+rVV10 single point, 11 runs: from 9 s (20 atoms, 96 k-points) to 46 s (60 atoms, 16 k-points, cell with vacuum) on 16 vCPUs (AMD EPYC), summing to 4.1 min.", "r²SCAN+rVV10 single point (20 atoms, 10 k-points, cell with vacuum): 15 s on 4 vCPUs (AMD EPYC).", "r²SCAN+rVV10 single point with band energies, 4 runs: from 8 s (20 atoms, 72 k-points, bands at 1 k-point) to 1.8 min (60 atoms, 24 k-points, bands at 23 k-points, cell with vacuum) on 16 vCPUs (AMD EPYC), summing to 4.0 min.", "r²SCAN+rVV10 single point with band energies (20 atoms, 32 k-points, bands at 1 k-point): 19 s on 4 vCPUs (AMD EPYC).", "HSE06 single point with band energies (20 atoms, 32 k-points, bands at 4 k-points): 26 s on 32 vCPUs (AMD EPYC).", "HSE06 single point (20 atoms, 32 k-points): 71 s on 32 vCPUs (AMD EPYC).", "HSE06 single point, 3 runs (cell with vacuum): from 30 s (20 atoms, 10 k-points) to 2.5 min (40 atoms, 10 k-points) on 16 vCPUs (AMD EPYC), summing to 4.0 min.", "Together these used 7.9 vCPU-hours.", "These runs were for 3 cuts of its faces together."]}}